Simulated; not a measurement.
{"material": "P6/mmm TaB₂(10-11) on I4/mmm HfH₂(101)", "family": "joints between two conductors", "design": {"substrate": "HfH2", "film": "TaB2", "fit": 1}, "method": "One abrupt interface between two stoichiometric slabs in vacuum, at 0 K, with the film strained to the substrate. Indices are on the axes of each space group's standard setting. Each crystal was relaxed beforehand in r²SCAN+rVV10 in VASP. The learned potential PET-MAD ranked its faces and endings, and with D3 chose the arrangement, and but for magnetic metals and some other magnets set the film's thinning and inner displacements and each slab's far face, which DFT holds as they are. r²SCAN+rVV10 in our DFT code (PAW, 480 eV, dipole correction) relaxed up to 6 Å on each side of the interface, and the same atoms of each slab alone, for up to three pairs of endings. The values are those of the pair with the highest work of separation less the cost of its two cuts, which is the potential's less what the bare slabs gain in DFT.", "check_against_measurements": {"summary": "The works were compared with published values for 30 pairs. The 6 pairs of solid elements, whose values rest on estimated surface energies, were 0.27 J/m² off (root mean square), but the 24 of a metal on a carbide, nitride or boride, mostly measured as liquid drops and then raised by 28% (the median by which the solid metals' calculated surface energies exceed their liquids' measured surface tensions), were 1.3 J/m² too high on average, and their differences hardly beat predicting none (1.15 against 1.26 J/m²). The work functions of 41 faces, nearly all of elements, were 0.31 eV off, and 0.11 eV too low on average. Works between other compounds, and the distance, are unchecked. About a fifth of the library was added after this comparison: most of its magnets, ordered alloys and semimetals, every crystal of over 24 atoms, and those with Pr, Nd or a noble gas.", "properties": {"work of separation": {"bar": "missed, with an error in a change of 1.18 J/m², against a bar of 0.45 and 1.44 for predicting no change", "least_change_taken_as_resolved": "1.45 J/m²"}, "contact potential": {"bar": "missed, with an error in a change of 0.41 eV, against a bar of 0.30 and 0.82 for predicting no change", "least_change_taken_as_resolved": "0.45 eV"}}}, "warnings": ["Nothing tests how far the two crystals would react in time, or whether this interface could be grown. Other faces, endings or oxygen contents can give very different values."], "caution": "Some of these results are doubtful; see the notes after them.", "substrate": {"formula": "HfH2", "space_group": "I4/mmm", "lattice_lengths_A": [3.45, 3.45, 4.309], "face": "(101)", "cells_in_the_ending": 1, "outer_planes_before_relaxing": "H, Hf at 0.7 Å, H at 1.3 Å, H at 2.7 Å", "on_the_relaxed_bare_face": "each element's outermost atom lies at a depth of 0.0 Å for H and 0.8 Å for Hf", "bare_work_function_eV": 3.74}, "film": {"formula": "TaB2", "space_group": "P6/mmm", "lattice_lengths_A": [3.082, 3.082, 3.31], "face": "(10-11)", "cells_in_the_ending": 1, "outer_planes_before_relaxing": "B, Ta at 0.3 Å, B at 0.7 Å, B at 2.1 Å", "on_the_relaxed_bare_face": "each element's outermost atom lies at a depth of 0.0 Å for B and 0.4 Å for Ta", "note": "The lattice lengths are the unstrained crystal's, and the bare levels the strained film's.", "bare_work_function_eV": 4.49}, "fit": "5 cells of TaB₂(10-11) on 7 of HfH₂(101), with [10-1-2] along [31-3], in 66.7 Å² and 174 atoms; the film is strained by +2.9% and −1.2% in the plane and −0.3% along its normal", "values": {"work_of_separation_J_per_m2": 2.89, "shortest_distance_across_A": 1.98, "contact_potential_eV": 0.75}, "standard_errors": {}, "definitions": {"work_of_separation_J_per_m2": "The energy to part the interface into two relaxed slabs, with the film still strained.", "shortest_distance_across_A": "The shortest distance between an atom of the substrate and one of the film.", "contact_potential_eV": "The film's work function less the substrate's, on the bare faces that join."}, "search": ["the learned potential PET-MAD, with D3's dispersion, relaxed 32 placings, and has a work of separation of 3.43 J/m² for this one", "HfH₂ ends, before relaxing and in one cell of its face, in H, Hf at 0.7 Å, H at 1.3 Å, H at 2.7 Å", "TaB₂ ends, before relaxing and in one cell of its face, in B, Ta at 0.3 Å, B at 0.7 Å, B at 2.1 Å"], "other_endings": [], "bonding": "shortest distance across 1.98 Å (Ta–H, the film's atom first); contacts within 1.17 times their covalent radii and 0.7 Å of both atoms' shortest: Ta–H 6.0 per nm² at 1.98–2.33 Å, B–Hf 21.0 per nm² at 2.37–2.99 Å, Ta–Hf 3.0 per nm² at 3.03 Å", "structure": {"cell_A": [[-7.936, 2.926, 0.0], [1.024, -8.777, 0.0], [0.0, 0.0, 35.84]], "symbols": "H Hf H H Hf H H Hf H H Hf H H Hf H H Hf H H Hf H H Hf H H Hf H H Hf H H Hf H H Hf H H Hf H H Hf H H Hf H H Hf H H Hf H H Hf H H Hf H H Hf H H Hf H H Hf H H Hf H H Hf H H Hf H H Hf H H Hf H H Hf H B Ta B B Ta B B Ta B B Ta B B Ta B B Ta B B Ta B B Ta B B Ta B B Ta B B Ta B B Ta B B Ta B B Ta B B Ta B B Ta B B Ta B B Ta B B Ta B B Ta B B Ta B B Ta B B Ta B B Ta B B Ta B B Ta B B Ta B B Ta B B Ta B B Ta B", "substrate_atoms": 84, "positions_from_the_learned_potential_A": [[-2.67, -4.44, 6.87], [-4.27, -3.44, 7.68], [-1.23, -5.34, 8.37], [-4.5, -3.3, 9.7], [-1.45, -5.2, 10.44], [-3.07, -4.19, 11.11], [-1.57, -5.08, 12.47], [-3.19, -4.09, 13.13], [-4.82, -3.06, 13.72], [-3.24, -4.06, 15.12], [-3.45, -5.87, 16.08], [-1.65, -4.94, 16.5], [-4.09, -1.51, 6.87], [-5.69, -0.52, 7.68], [-2.66, -2.41, 8.37], [-5.92, -0.37, 9.7], [-2.87, -2.28, 10.44], [-4.5, -1.26, 11.11], [-3.03, -2.17, 12.46], [-4.68, -1.14, 13.09], [-6.24, -0.15, 13.91], [-4.72, -1.09, 15.07], [-4.88, -3.08, 15.73], [-3.35, -1.99, 16.14], [-5.52, 1.42, 6.87], [-7.12, 2.41, 7.68], [-4.08, 0.51, 8.37], [-7.35, 2.56, 9.7], [-4.3, 0.65, 10.44], [-5.92, 1.66, 11.11], [-4.44, 0.77, 12.45], [-6.04, 1.77, 13.17], [-7.66, 2.76, 13.8], [-6.04, 1.83, 15.17], [-6.16, -0.05, 16.11], [-4.36, 0.95, 16.52], [-7.35, -1.51, 6.87], [-1.01, -3.44, 7.68], [-5.91, -2.41, 8.37], [-1.24, -3.3, 9.7], [-6.13, -2.28, 10.44], [0.19, -4.19, 11.11], [-6.3, -2.17, 12.46], [0.04, -4.06, 13.21], [-1.57, -3.07, 13.91], [-0.01, -3.94, 15.24], [-0.11, -5.96, 15.88], [-6.41, -2.02, 16.12], [-0.84, -1.51, 6.87], [-2.44, -0.52, 7.68], [-7.34, 0.51, 8.37], [-2.67, -0.37, 9.7], [-7.55, 0.65, 10.44], [-1.24, -1.26, 11.11], [-7.67, 0.75, 12.48], [-1.37, -1.19, 13.11], [-2.98, -0.15, 13.71], [-1.42, -1.17, 15.11], [-1.73, -2.99, 16.05], [0.0, -2.04, 16.5], [-1.24, -7.36, 6.87], [-2.84, -6.37, 7.68], [0.19, -8.27, 8.37], [-3.07, -6.22, 9.7], [-0.02, -8.13, 10.44], [-1.64, -7.11, 11.11], [-0.18, -8.04, 12.45], [-1.79, -6.98, 13.13], [-3.38, -5.98, 13.89], [-1.86, -6.89, 15.15], [-3.01, -0.13, 15.7], [-0.36, -7.9, 16.12], [-5.92, -4.44, 6.87], [0.41, -6.37, 7.68], [-4.49, -5.34, 8.37], [0.18, -6.22, 9.7], [-4.7, -5.2, 10.44], [-6.32, -4.19, 11.11], [-4.83, -5.11, 12.46], [-6.48, -4.11, 13.09], [-0.13, -6.02, 13.83], [-6.54, -4.09, 15.08], [-7.7, 2.75, 15.85], [-5.2, -4.89, 16.42], [-6.37, -1.16, 28.97], [-5.28, -3.22, 28.56], [0.37, -5.32, 28.7], [-0.66, -4.94, 26.93], [-6.31, -1.17, 26.58], [-0.62, -3.27, 26.26], [-6.25, -2.88, 24.87], [-0.56, -4.98, 24.53], [-6.19, -1.23, 24.19], [-7.24, -0.84, 22.81], [-6.1, -2.94, 22.47], [-0.42, -5.04, 22.13], [-4.85, -1.73, 20.75], [-7.1, -0.91, 20.41], [-5.97, -3.0, 20.07], [-7.04, -2.62, 18.64], [-4.73, -1.77, 18.41], [-7.02, -0.98, 18.1], [0.39, -7.01, 28.97], [-7.48, 2.63, 28.56], [-1.83, 0.53, 28.7], [-2.86, 0.92, 26.93], [0.45, -7.03, 26.58], [-1.8, -6.2, 26.26], [-0.52, 0.04, 24.87], [-2.77, 0.87, 24.53], [0.56, -7.08, 24.19], [-0.48, -6.69, 22.81], [-0.37, -0.02, 22.47], [-2.62, 0.8, 22.12], [-6.03, -4.66, 20.75], [-0.34, -6.76, 20.41], [-0.24, -0.07, 20.07], [-1.25, 0.3, 18.6], [-5.89, -4.67, 18.39], [-0.21, -6.81, 18.11], [-2.99, -4.08, 28.97], [-1.9, -6.15, 28.56], [-4.19, -5.32, 28.7], [-5.21, -4.94, 26.93], [-2.93, -4.1, 26.58], [-5.18, -3.27, 26.26], [-2.87, -5.81, 24.87], [-5.12, -4.98, 24.53], [-2.81, -4.16, 24.19], [-3.86, -3.77, 22.81], [-2.73, -5.87, 22.47], [-4.96, -5.05, 22.11], [-1.49, -4.66, 20.77], [-3.71, -3.83, 20.35], [-2.63, -5.94, 20.05], [-3.66, -5.56, 18.56], [-1.36, -4.77, 18.46], [-3.55, -3.87, 17.83], [-1.82, -1.16, 28.97], [-0.73, -3.22, 28.56], [-3.01, -2.39, 28.7], [-4.04, -2.01, 26.93], [-1.75, -1.17, 26.58], [-4.0, -0.35, 26.26], [-1.7, -2.88, 24.87], [-3.94, -2.05, 24.53], [-1.64, -1.23, 24.19], [-2.68, -0.84, 22.81], [-1.55, -2.95, 22.47], [-3.79, -2.12, 22.11], [-0.31, -1.73, 20.77], [-2.54, -0.9, 20.37], [-1.44, -3.01, 20.07], [-2.44, -2.62, 18.56], [-0.16, -1.81, 18.46], [-2.35, -0.95, 17.93], [-5.19, 1.77, 28.97], [-4.11, -0.3, 28.56], [-6.39, 0.53, 28.7], [-7.41, 0.92, 26.93], [-5.13, 1.75, 26.58], [-7.38, 2.58, 26.26], [-5.08, 0.04, 24.87], [-7.32, 0.87, 24.53], [-5.02, 1.7, 24.19], [-6.06, 2.08, 22.81], [-4.93, -0.02, 22.47], [-7.17, 0.81, 22.12], [-3.68, 1.19, 20.75], [-5.92, 2.02, 20.36], [-4.81, -0.07, 20.06], [-5.87, 0.29, 18.61], [-3.57, 1.1, 18.41], [-5.88, 1.95, 17.9]], "relaxed_positions_A": [[-2.67, -4.44, 6.87], [-4.27, -3.44, 7.68], [-1.23, -5.34, 8.37], [-4.5, -3.3, 9.7], [-1.45, -5.2, 10.44], [-3.07, -4.19, 11.11], [-1.6, -5.08, 12.47], [-3.23, -4.08, 13.15], [-4.86, -3.07, 13.76], [-3.29, -4.06, 15.16], [-3.49, -5.88, 16.14], [-1.69, -4.94, 16.59], [-4.09, -1.51, 6.87], [-5.69, -0.52, 7.68], [-2.66, -2.41, 8.37], [-5.92, -0.37, 9.7], [-2.87, -2.28, 10.44], [-4.5, -1.26, 11.11], [-3.06, -2.16, 12.47], [-4.74, -1.13, 13.11], [-6.28, -0.14, 13.93], [-4.79, -1.09, 15.11], [-4.95, -3.08, 15.8], [-3.37, -2.02, 16.04], [-5.52, 1.42, 6.87], [-7.12, 2.41, 7.68], [-4.08, 0.51, 8.37], [-7.35, 2.56, 9.7], [-4.3, 0.65, 10.44], [-5.92, 1.66, 11.11], [-4.47, 0.77, 12.46], [-6.07, 1.77, 13.19], [-7.69, 2.76, 13.82], [-6.07, 1.79, 15.2], [-6.2, -0.08, 16.18], [-4.48, 0.92, 16.5], [-7.35, -1.51, 6.87], [-1.01, -3.44, 7.68], [-5.91, -2.41, 8.37], [-1.24, -3.3, 9.7], [-6.13, -2.28, 10.44], [0.19, -4.19, 11.11], [-6.34, -2.17, 12.46], [0.0, -4.07, 13.23], [-1.61, -3.07, 13.92], [-0.1, -3.98, 15.29], [-0.18, -6.05, 15.97], [-6.5, -2.06, 16.14], [-0.84, -1.51, 6.87], [-2.44, -0.52, 7.68], [-7.34, 0.51, 8.37], [-2.67, -0.37, 9.7], [-7.55, 0.65, 10.44], [-1.24, -1.26, 11.11], [-7.71, 0.75, 12.49], [-1.41, -1.18, 13.13], [-3.02, -0.15, 13.73], [-1.46, -1.17, 15.15], [-1.8, -2.97, 16.09], [-0.06, -2.04, 16.58], [-1.24, -7.36, 6.87], [-2.84, -6.37, 7.68], [0.19, -8.27, 8.37], [-3.07, -6.22, 9.7], [-0.02, -8.13, 10.44], [-1.64, -7.11, 11.11], [-0.21, -8.04, 12.45], [-1.84, -6.98, 13.14], [-3.41, -5.98, 13.91], [-1.91, -6.91, 15.18], [-3.1, -0.14, 15.76], [-0.39, -7.99, 16.17], [-5.92, -4.44, 6.87], [0.41, -6.37, 7.68], [-4.49, -5.34, 8.37], [0.18, -6.22, 9.7], [-4.7, -5.2, 10.44], [-6.32, -4.19, 11.11], [-4.87, -5.1, 12.48], [-6.54, -4.08, 13.11], [-0.17, -6.0, 13.85], [-6.58, -4.11, 15.11], [-7.69, 2.74, 15.87], [-5.17, -4.93, 16.34], [-6.42, -1.17, 29.08], [-5.33, -3.24, 28.68], [0.33, -5.33, 28.82], [-0.7, -4.95, 27.05], [-6.35, -1.19, 26.69], [-0.67, -3.29, 26.37], [-6.3, -2.9, 24.99], [-0.61, -4.99, 24.64], [-6.24, -1.24, 24.3], [-7.28, -0.86, 22.92], [-6.17, -2.96, 22.59], [-0.47, -5.05, 22.23], [-4.91, -1.73, 20.86], [-7.15, -0.89, 20.53], [-6.02, -3.0, 20.16], [-7.1, -2.61, 18.73], [-4.81, -1.77, 18.52], [-7.09, -0.97, 18.19], [0.34, -7.02, 29.08], [-7.53, 2.61, 28.68], [-1.88, 0.52, 28.82], [-2.9, 0.9, 27.05], [0.41, -7.04, 26.69], [-1.84, -6.21, 26.37], [-0.56, 0.03, 24.99], [-2.81, 0.86, 24.64], [0.52, -7.1, 24.3], [-0.52, -6.71, 22.92], [-0.44, -0.03, 22.59], [-2.67, 0.79, 22.22], [-6.1, -4.66, 20.85], [-0.39, -6.74, 20.53], [-0.3, -0.08, 20.15], [-1.34, 0.31, 18.71], [-6.01, -4.67, 18.49], [-0.3, -6.79, 18.23], [-3.04, -4.1, 29.08], [-1.95, -6.16, 28.68], [-4.23, -5.33, 28.82], [-5.26, -4.95, 27.05], [-2.97, -4.11, 26.69], [-5.22, -3.29, 26.37], [-2.92, -5.82, 24.99], [-5.16, -4.99, 24.64], [-2.86, -4.17, 24.3], [-3.9, -3.78, 22.92], [-2.78, -5.89, 22.58], [-5.02, -5.06, 22.2], [-1.55, -4.66, 20.87], [-3.76, -3.82, 20.47], [-2.69, -5.94, 20.13], [-3.73, -5.55, 18.64], [-1.43, -4.75, 18.55], [-3.64, -3.86, 17.9], [-1.86, -1.17, 29.08], [-0.77, -3.24, 28.68], [-3.05, -2.41, 28.82], [-4.08, -2.02, 27.05], [-1.79, -1.19, 26.69], [-4.05, -0.36, 26.37], [-1.74, -2.9, 24.99], [-3.99, -2.07, 24.64], [-1.68, -1.24, 24.3], [-2.72, -0.86, 22.92], [-1.61, -2.96, 22.58], [-3.84, -2.13, 22.21], [-0.38, -1.73, 20.88], [-2.59, -0.91, 20.49], [-1.5, -3.01, 20.14], [-2.51, -2.61, 18.64], [-0.24, -1.79, 18.55], [-2.43, -0.94, 18.01], [-5.24, 1.75, 29.08], [-4.15, -0.31, 28.68], [-6.43, 0.52, 28.82], [-7.46, 0.9, 27.05], [-5.17, 1.74, 26.69], [-7.43, 2.56, 26.37], [-5.12, 0.03, 24.99], [-7.37, 0.86, 24.64], [-5.06, 1.68, 24.3], [-6.1, 2.07, 22.92], [-4.98, -0.03, 22.59], [-7.22, 0.8, 22.22], [-3.74, 1.19, 20.84], [-5.97, 2.04, 20.47], [-4.86, -0.07, 20.15], [-5.94, 0.31, 18.7], [-3.62, 1.11, 18.49], [-5.95, 1.96, 17.97]], "largest_force_eV_per_A": 0.031}, "notes_on_the_results": {"warnings": ["Alone, the slab of HfH₂ has rearranged, moving an atom of H by 1.6 Å. Its bare levels are that slab's, and the work is measured against it."]}, "run_times": ["structure search with the learned potential PET-MAD and D3 (174 atoms): 465 s on 16 vCPUs (AMD EPYC).", "r²SCAN+rVV10 relaxation of a slab in our DFT code, 3 runs (84 to 174 atoms): 92 to 645 s each on 16 vCPUs (Intel Xeon).", "r²SCAN+rVV10 single point of a slab in our DFT code, 3 runs (84 to 174 atoms): 29 to 311 s each on 16 vCPUs (Intel Xeon)."]}